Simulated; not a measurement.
{"formula": "LiBH3", "space_group": "C2/m", "property": "spin–orbit splittings at the band edges", "method": {"name": "r²SCAN with spin–orbit coupling", "program": "dft", "known_error": "In our tests on 11 semiconductors with no atom heavier than tellurium, r²SCAN's split-off energies were typically 5% under the measured ones (in Carrier and Wei, arXiv:cond-mat/0403409), while its gaps are usually too narrow, and its spin splittings have had only one test against measurement (Sakano et al., arXiv:1205.3005)."}, "notes": ["The bands, and so the gap, were made self-consistent with spin–orbit coupling, with no atom moved.", "The crystal has an inversion, which with time reversal keeps every level twofold, so no band's spins are split.", "Coordinates of k are in the reciprocal axes of the conventional cell.", "The remaining notes are on the crystal's structure and ground state.", "The gap in r²SCAN is typically 20 to 30% too narrow, by our tests."], "structure": {"cell": {"a": 7.299, "b": 4.285, "c": 4.851, "beta": 106.98}, "sites": [["Li", "4i", 0.1977, 0, 0.2194], ["B", "4i", 0.0914, 0, 0.6645], ["H", "4i", 0.2562, 0, 0.6482], ["H", "8j", 0.0805, 0.2285, 0.8134]], "relaxed_in": "r²SCAN", "starting_structure": "a calculated one from the Alexandria database"}, "values": {"r²SCAN_gap_without_the_coupling_eV": 5.54, "r²SCAN_gap_with_the_coupling_eV": 5.54, "valence_top_at": "zone-boundary point k = (0, 0, 0.5)", "conduction_bottom_at": "near k = (0.28, 0.56, 0.06)", "valence_spin_splitting_meV": 0, "valence_spin_splitting_coefficient_α_eV_Å": 0, "conduction_spin_splitting_meV": 0, "conduction_spin_splitting_coefficient_α_eV_Å": 0}, "ground_state": {"method": "r²SCAN", "program": "dft", "energy_above_hull_meV_per_atom": 10, "magnetic_order": "none"}, "notes_on_the_results": {"notes": ["Without the coupling, neither edge is a threefold level that lies clear of the other bands, so no split-off energy is given."]}, "run_times": {"this_property": ["r²SCAN+SOC single point with band energies (10 atoms, 144 k-points, with a search for the band edges over many further k-points): 15 s on 16 vCPUs (Intel Xeon)."]}}